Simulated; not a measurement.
{"formula": "Dy(H2PO2)3", "space_group": "C2/m", "property": "refractive index and optical absorption", "method": {"name": "r²SCAN+rVV10 by independent particles, moved to HSE06's gap, without excitons, local fields, phonons or spin–orbit coupling", "program": "our DFT code"}, "notes": ["Local fields would lower the index and the absorption most for light polarised perpendicular to its layers. In our tests on four layered semiconductors, that index less the one within the layers was 0.2 to 0.6 too high, so a large birefringence may be half the real one, and a small one many times too small or of the wrong sign. The 4f electrons of Dy are held in the core, so every transition from or to them is missing, and the real crystal can absorb light below these onsets.", "The onsets share the error of HSE06's gap. In our tests on 19 crystals other than halides to which it gave over 6 eV, HSE06 missed the measured gap, mostly an edge of absorption, by 0.65 eV on average, and was usually too narrow.", "Coordinates of k are in the reciprocal axes of the conventional cell.", "The remaining notes are on the crystal's structure and ground state.", "Dy is calculated as trivalent, with its 4f electrons held in the core, so their moment and levels are left out. Its PAW file is pslibrary's, regenerated with an added f projector that was set by agreement with VASP.", "The gap in r²SCAN+rVV10 is usually too narrow, but the 4f levels that are left out, above all Pr's and Tb's, can really lie inside a wide gap, and make the real one narrower still."], "values": {"refractive_index_at_long_wavelengths": 1.61, "electronic_permittivity": 2.58, "refractive_index_at_589_nm": 1.62, "refractive_index_at_589_nm_by_polarisation": {"at 9° from a": 1.6, "nearly perpendicular to the ab plane": 1.63, "along b": 1.63}, "birefringence_at_long_wavelengths": 0.031, "birefringence_at_589_nm": 0.032, "abbe_number": 58, "onset_of_direct_absorption_at_1_per_μm_eV": 7.13, "onset_above_band_gap_eV": 0.4, "onset_of_direct_absorption_at_10_per_μm_eV": 7.66, "direct_absorption_at_589_nm_per_μm": 0, "efficiency_of_an_ideal_solar_cell_0.5_μm_thick_by_direct_absorption_percent": 0.0}, "structure": {"cell": {"a": 13.755, "b": 5.733, "c": 11.86, "beta": 121.88}, "sites": [["Dy", "2a", 0, 0, 0], ["Dy", "2c", 0, 0, 0.5], ["H", "4i", 0.2029, 0, 0.3887], ["H", "4i", 0.2829, 0, 0.2664], ["H", "4i", 0.3238, 0, 0.6464], ["H", "4i", 0.5152, 0, 0.7668], ["H", "8j", 0.2384, 0.1941, 0.8739], ["P", "4i", 0.1694, 0, 0.8566], ["P", "4i", 0.3093, 0, 0.3985], ["P", "4i", 0.4178, 0, 0.7779], ["O", "4i", 0.0657, 0, 0.7168], ["O", "4i", 0.1459, 0, 0.9679], ["O", "8j", 0.0847, 0.2762, 0.1562], ["O", "8j", 0.1287, 0.2755, 0.5353]], "relaxed_in": "r²SCAN+rVV10", "starting_structure": "a calculated one from the Materials Project"}, "ground_state": {"method": "r²SCAN+rVV10", "program": "our DFT code", "energy_above_hull_meV_per_atom": 75, "magnetic_order_without_4f_moments": "none"}, "notes_on_the_results": {"notes": ["Every transition is moved up by 1.12 eV, which makes the least direct gap 6.77 eV, as in HSE06. The band gap in HSE06 is 6.73 eV, and without phonons nothing is absorbed between the two.", "The transition across r²SCAN+rVV10's least direct gap, at the zone-boundary point k = (1, 0, −0.5), is forbidden or nearly so: its Kane energy 2|p|²/m is under 0.01 eV. The first transition at that point whose mean Kane energy is 1 eV or more lies 1.01 eV higher.", "Direct absorption that is under 1 per μm, but can still matter in a thick piece, begins at the least direct gap of 6.77 eV.", "Some polarisation reaches 1 per μm at 6.94 eV, and at 7.33 eV all of them do, a spread of 0.39 eV. The first polarisation lies at 19° from c and the last along b, 90° apart.", "Up to 14 eV, the mean ε₂, smoothed, has peaks of 3.2 at 9.2 eV and 3.4 at 12.3 eV."], "on_the_method": {"known_error": "We have no test with 4f electrons held in the core, and in our tests on 54 other crystals with direct gaps over 1.2 eV, it missed the refractive index measured below the gap by 3% on average."}}, "run_times": {"this_property": ["Our DFT code, HSE06 single point with band energies (32 atoms, 24 k-points, bands at 4 k-points): 3.5 min on 16 vCPUs (AMD EPYC).", "Our DFT code, r²SCAN+rVV10 single point with independent-particle optics, 2 runs (32 atoms, 48 k-points): 26 s (1 k-point for the optics, 72 empty bands) and 11 min (105 empty bands) on 16 vCPUs (AMD EPYC).", "Together these used 4.0 vCPU-hours."]}}